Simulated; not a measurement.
{"material": "amorphous Ti₀.₉Zr₀.₁O₁.₇₁N₀.₁₉ on SiGe", "family": "amorphous insulators on silicon, germanium and other cubic channels", "design": {"channel": "SiGe", "host": "Ti", "guest": "Zr", "share": 0.1, "nitrogen": 0.1}, "what": "one periodic stack of amorphous Ti₀.₉Zr₀.₁O₁.₇₁N₀.₁₉ and SiGe(001), with two interfaces", "formula": "Ti38Zr4Ge44N10O85Si44", "method": "A stack is periodic, with two abrupt interfaces on SiGe(001), and has no native oxide, interlayer, hydrogen or fixed charge. The insulator has just enough extra anions to take the electrons of the faces' cut bonds. The channel is an unstrained, ordered cell of eight atoms, and not a random alloy. The insulator was melted and quenched between the faces by the learned potential PET-MAD, with every mass set to 25 u, under restraints that keep the channel whole, its back bonds free of anions, the anions apart and the film unpolarised. Then r²SCAN relaxed it for up to about eight steps at one k-point, with the channel's inner planes held, and lined up the two sides by the potentials at their atoms. The insulator's edges are medians over 6 cells of the glass alone, which PET-MAD quenched and r²SCAN relaxed. They are from PBE0 with 1/ε∞ of exact exchange, in one snapshot of PET-MAD's zero-point and 300 K vibrations. The channel's edges are HSE06's at r²SCAN's lattice, with the valence edge raised as spin–orbit coupling raises r²SCAN's. The code is our DFT code, but for the channel's lattice and spin–orbit shift and the glass's ε∞, which are VASP's.", "check_against_measurements": {"summary": "This method failed its check, against internal photoemission from one group on 12 channels and photoemission from seven groups on silicon. Between channels, a change in the insulator's conduction edge over the channel's valence edge was 0.68 eV off (root mean square), where 0.5 was allowed and predicting no change gives 0.70. A change of insulator was 0.69 eV off for electrons, against 0.64, and 0.87 for holes, against 0.92. Without silica, both were about twice as far off as predicting no change. Against internal photoemission, the conduction edges of insulators other than silica lay 0.5 eV too low on silicon, on average, and 0.5 eV too high on germanium. Barriers for holes were 0.7 eV too high on average, and Al₂O₃'s and HfO₂'s on silicon 0.9 to 2.3 eV too high. Nine of the alloy channels weren't compared, SiGe among them. The channel's gap, which the barrier for electrons subtracts, is unchecked, as are the density, the permittivity and the bonds.", "properties": {}}, "caveats": ["The potential feels no long-range field, and it sets where the ions near the interface end up, and so the interface's dipole. Melting eight pairs again in r²SCAN moved their mean barriers by up to 0.7 eV, and the standard errors leave that out.", "A stack has a gap if r²SCAN gives it over 0.3 eV at its one k-point. The others are averaged in, and the mean is unsound if they are the majority.", "By our own rule, a cell is partly crystallised if its cations' strongest Bragg peak is over half a perfect crystal's. Glassy ones have 0.15 to 0.4 of it, and some lie between.", "The hybrid's gaps of these glasses can miss those of real films by about 2 eV either way. Silica's is 9.9 eV against a measured 8.9 (Afanas'ev and Stesmans, 2000)."], "this_stack": {"electron_barrier_ev": 0.171, "hole_barrier_ev": 3.027, "r2scan_gap_at_one_k_point_ev": 0.459}, "mean_of_all_stacks": {"electron_barrier_ev": 0.428, "hole_barrier_ev": 2.77, "percent_with_a_gap": 80.0}, "partly_crystallised": false, "strongest_bragg_peak_of_the_cations": 0.198, "mean_atom_of_the_channel_faces": {"bonds_to_insulator_anions": 2.062, "bonds_to_insulator_cations": 0.0, "bonds_along_the_face": 0.0, "share_with_under_four_bonds": 0.0}, "largest_force_left_ev_angstrom": 0.06, "quench_ps": 14.1, "structure_from_learned_potential": {"lattice_angstrom": [[11.106, 0.0, 0.0], [0.0, 11.106, 0.0], [0.0, 0.0, 30.631]], "sites_fractional": [["Si", 0.0162, 0.014, 0.4477], ["Ge", 0.2318, 0.2159, 0.4501], ["Si", 0.0209, 0.5082, 0.4636], ["Ge", 0.2336, 0.7196, 0.4583], ["Si", 0.5253, 0.0263, 0.4484], ["Ge", 0.7556, 0.2195, 0.4556], ["Si", 0.5252, 0.5063, 0.4493], ["Ge", 0.7145, 0.7318, 0.457], ["Si", 0.1168, 0.3734, 0.412], ["Ge", 0.382, 0.1231, 0.4036], ["Si", 0.1234, 0.8653, 0.4102], ["Ge", 0.3799, 0.6179, 0.4089], ["Si", 0.6368, 0.3671, 0.4093], ["Ge", 0.8831, 0.1198, 0.4022], ["Si", 0.6163, 0.8723, 0.4072], ["Ge", 0.8815, 0.621, 0.4161], ["Si", 0.004, 0.2534, 0.362], ["Ge", 0.246, 0.9939, 0.3631], ["Si", 0.9991, 0.7453, 0.3652], ["Ge", 0.2441, 0.4964, 0.3646], ["Si", 0.5071, 0.2534, 0.3624], ["Ge", 0.7448, 0.9956, 0.3619], ["Si", 0.4975, 0.7475, 0.3626], ["Ge", 0.7534, 0.502, 0.3651], ["Si", 0.1223, 0.125, 0.3173], ["Ge", 0.3778, 0.375, 0.3173], ["Si", 0.1223, 0.625, 0.3173], ["Ge", 0.3778, 0.875, 0.3173], ["Si", 0.6223, 0.125, 0.3173], ["Ge", 0.8778, 0.375, 0.3173], ["Si", 0.6223, 0.625, 0.3173], ["Ge", 0.8778, 0.875, 0.3173], ["Si", 0.0027, 0.0, 0.2719], ["Ge", 0.2472, 0.25, 0.2719], ["Si", 0.0027, 0.5, 0.2719], ["Ge", 0.2472, 0.75, 0.2719], ["Si", 0.5027, 0.0, 0.2719], ["Ge", 0.7472, 0.25, 0.2719], ["Si", 0.5027, 0.5, 0.2719], ["Ge", 0.7472, 0.75, 0.2719], ["Si", 0.1223, 0.375, 0.2266], ["Ge", 0.3778, 0.125, 0.2266], ["Si", 0.1223, 0.875, 0.2266], ["Ge", 0.3778, 0.625, 0.2266], ["Si", 0.6223, 0.375, 0.2266], ["Ge", 0.8778, 0.125, 0.2266], ["Si", 0.6223, 0.875, 0.2266], ["Ge", 0.8778, 0.625, 0.2266], ["Si", 0.0027, 0.25, 0.1813], ["Ge", 0.2472, 0.0, 0.1813], ["Si", 0.0027, 0.75, 0.1813], ["Ge", 0.2472, 0.5, 0.1813], ["Si", 0.5027, 0.25, 0.1813], ["Ge", 0.7472, 0.0, 0.1813], ["Si", 0.5027, 0.75, 0.1813], ["Ge", 0.7472, 0.5, 0.1813], ["Si", 0.1223, 0.125, 0.136], ["Ge", 0.3778, 0.375, 0.136], ["Si", 0.1223, 0.625, 0.136], ["Ge", 0.3778, 0.875, 0.136], ["Si", 0.6223, 0.125, 0.136], ["Ge", 0.8778, 0.375, 0.136], ["Si", 0.6223, 0.625, 0.136], ["Ge", 0.8778, 0.875, 0.136], ["Si", 0.003, 0.0057, 0.0881], ["Ge", 0.2364, 0.2557, 0.09], ["Si", 0.0086, 0.4977, 0.0903], ["Ge", 0.2492, 0.7467, 0.088], ["Si", 0.5018, 0.9992, 0.0898], ["Ge", 0.7502, 0.241, 0.0899], ["Si", 0.5022, 0.4985, 0.0913], ["Ge", 0.7511, 0.7456, 0.0924], ["Si", 0.1025, 0.3655, 0.0399], ["Ge", 0.3728, 0.1327, 0.0484], ["Si", 0.124, 0.8762, 0.0431], ["Ge", 0.3838, 0.6182, 0.0428], ["Si", 0.6179, 0.3667, 0.0479], ["Ge", 0.8867, 0.1387, 0.0387], ["Si", 0.6199, 0.86, 0.0478], ["Ge", 0.8914, 0.6305, 0.0477], ["Si", 0.9563, 0.2996, 0.9738], ["Ge", 0.2609, 0.0034, 0.9989], ["Si", 0.9736, 0.7818, 0.9992], ["Ge", 0.2543, 0.482, 0.999], ["Si", 0.467, 0.2773, 0.0024], ["Ge", 0.7538, 0.979, 0.0045], ["Si", 0.5517, 0.6983, 0.0012], ["Ge", 0.7587, 0.4927, 0.011], ["Ti", 0.8862, 0.0739, 0.5343], ["O", 0.091, 0.2979, 0.6819], ["Ti", 0.8759, 0.5629, 0.8588], ["O", 0.6367, 0.1092, 0.7492], ["Zr", 0.2666, 0.0804, 0.8357], ["O", 0.2862, 0.7613, 0.5112], ["O", 0.457, 0.0237, 0.8068], ["O", 0.1208, 0.1056, 0.4644], ["O", 0.0405, 0.0546, 0.5592], ["Ti", 0.8674, 0.8615, 0.8755], ["N", 0.3466, 0.3188, 0.6349], ["O", 0.189, 0.5411, 0.6354], ["O", 0.2053, 0.5405, 0.9478], ["O", 0.9557, 0.2303, 0.7598], ["O", 0.3005, 0.2313, 0.5017], ["O", 0.7083, 0.8923, 0.6305], ["O", 0.3702, 0.1286, 0.8895], ["N", 0.5022, 0.8961, 0.5754], ["O", 0.8584, 0.8638, 0.9854], ["N", 0.4538, 0.9576, 0.7141], ["O", 0.8968, 0.6825, 0.6272], ["Ti", 0.0422, 0.0861, 0.9211], ["Ti", 0.4991, 0.6196, 0.6902], ["Ti", 0.4989, 0.2604, 0.6181], ["O", 0.3932, 0.9722, 0.9652], ["Ti", 0.6643, 0.4061, 0.6892], ["O", 0.2964, 0.3617, 0.888], ["Ti", 0.6271, 0.5177, 0.6033], ["O", 0.0613, 0.7553, 0.8641], ["O", 0.5064, 0.2099, 0.9563], ["O", 0.8493, 0.4004, 0.9739], ["O", 0.6527, 0.0069, 0.9593], ["O", 0.4098, 0.7702, 0.7853], ["N", 0.0717, 0.4315, 0.7614], ["O", 0.7633, 0.4415, 0.8553], ["O", 0.0521, 0.3551, 0.8505], ["O", 0.5697, 0.5141, 0.7327], ["O", 0.1585, 0.6711, 0.7819], ["O", 0.2028, 0.0717, 0.6415], ["O", 0.9676, 0.4402, 0.6082], ["O", 0.1413, 0.9342, 0.7119], ["O", 0.498, 0.4143, 0.5757], ["O", 0.9681, 0.9465, 0.9107], ["O", 0.9752, 0.9548, 0.6399], ["O", 0.6603, 0.886, 0.7842], ["Ti", 0.7561, 0.7322, 0.6553], ["Ti", 0.1295, 0.425, 0.8977], ["N", 0.3354, 0.6553, 0.7063], ["O", 0.3458, 0.6678, 0.5979], ["Ti", 0.1385, 0.68, 0.912], ["N", 0.8252, 0.8062, 0.7031], ["O", 0.1246, 0.6073, 0.474], ["Ti", 0.652, 0.3231, 0.8435], ["O", 0.5043, 0.9225, 0.8871], ["O", 0.3342, 0.8628, 0.6498], ["Ti", 0.1254, 0.9809, 0.5994], ["Ti", 0.4269, 0.031, 0.5469], ["O", 0.703, 0.7977, 0.51], ["Ti", 0.7922, 0.1561, 0.7367], ["O", 0.1183, 0.1153, 0.8696], ["O", 0.9186, 0.18, 0.9453], ["Ti", 0.0178, 0.5935, 0.7538], ["O", 0.8123, 0.7017, 0.8782], ["Ti", 0.2726, 0.991, 0.6874], ["O", 0.2783, 0.4391, 0.5538], ["O", 0.221, 0.2119, 0.7961], ["O", 0.7353, 0.4531, 0.563], ["O", 0.6576, 0.6849, 0.5922], ["Ti", 0.4964, 0.9014, 0.7693], ["Ti", 0.3913, 0.3449, 0.5305], ["O", 0.3804, 0.5142, 0.797], ["Ti", 0.5119, 0.0351, 0.9321], ["O", 0.7431, 0.2051, 0.815], ["O", 0.9172, 0.8771, 0.8188], ["Ti", 0.0043, 0.8417, 0.692], ["O", 0.2657, 0.7846, 0.9131], ["O", 0.5826, 0.759, 0.6794], ["Ti", 0.375, 0.5093, 0.8591], ["Ti", 0.0056, 0.5658, 0.6426], ["O", 0.5358, 0.3006, 0.7096], ["Ti", 0.3089, 0.8019, 0.5673], ["O", 0.3269, 0.1472, 0.7104], ["O", 0.4506, 0.6468, 0.8735], ["O", 0.9636, 0.4483, 0.5065], ["O", 0.6142, 0.6081, 0.469], ["N", 0.0893, 0.7068, 0.6796], ["O", 0.9891, 0.7865, 0.7542], ["Ti", 0.257, 0.2845, 0.6848], ["Zr", 0.52, 0.911, 0.6476], ["O", 0.498, 0.7469, 0.9561], ["Ti", 0.8242, 0.8635, 0.7621], ["O", 0.0741, 0.3357, 0.9433], ["O", 0.9489, 0.523, 0.6998], ["Ti", 0.3165, 0.65, 0.7665], ["O", 0.7955, 0.1108, 0.6793], ["O", 0.0422, 0.7301, 0.957], ["N", 0.5269, 0.104, 0.6488], ["O", 0.5858, 0.1844, 0.8755], ["O", 0.9162, 0.5931, 0.7998], ["O", 0.5153, 0.4041, 0.8783], ["Ti", 0.4626, 0.3996, 0.7548], ["Ti", 0.0801, 0.8153, 0.8099], ["Zr", 0.8783, 0.3601, 0.5567], ["O", 0.7789, 0.9772, 0.5644], ["O", 0.539, 0.3255, 0.7986], ["O", 0.1571, 0.0703, 0.9626], ["O", 0.0041, 0.5438, 0.897], ["N", 0.4825, 0.5297, 0.6431], ["O", 0.1954, 0.9262, 0.8124], ["Ti", 0.2412, 0.7005, 0.6546], ["O", 0.7099, 0.5535, 0.6615], ["Ti", 0.5034, 0.1256, 0.708], ["O", 0.647, 0.3411, 0.6346], ["Ti", 0.6669, 0.8381, 0.5652], ["O", 0.4485, 0.9845, 0.4908], ["Ti", 0.3381, 0.4837, 0.6081], ["Zr", 0.6418, 0.0585, 0.8285], ["Ti", 0.4335, 0.2755, 0.904], ["O", 0.6314, 0.1147, 0.4653], ["O", 0.3162, 0.3846, 0.7264], ["O", 0.372, 0.3732, 0.9796], ["O", 0.8663, 0.1748, 0.5946], ["Ti", 0.8328, 0.0414, 0.627], ["O", 0.4678, 0.1904, 0.5623], ["O", 0.279, 0.9821, 0.5627], ["O", 0.4558, 0.4276, 0.4856], ["Ti", 0.0772, 0.292, 0.7978], ["O", 0.744, 0.9637, 0.8676], ["O", 0.2221, 0.5646, 0.8678], ["O", 0.9258, 0.9745, 0.4867], ["Ti", 0.4275, 0.7825, 0.9057], ["O", 0.1589, 0.8122, 0.5962], ["O", 0.6537, 0.6002, 0.9869], ["N", 0.8322, 0.2199, 0.5087], ["O", 0.8631, 0.0143, 0.7536], ["Ti", 0.9767, 0.3569, 0.7171], ["O", 0.793, 0.332, 0.7153]]}, "structure_after_r2scan": {"lattice_angstrom": [[11.106, 0.0, 0.0], [0.0, 11.106, 0.0], [0.0, 0.0, 30.631]], "sites_fractional": [["Si", 0.0186, 0.02, 0.4469], ["Ge", 0.2309, 0.2241, 0.4473], ["Si", 0.0181, 0.5139, 0.4613], ["Ge", 0.2272, 0.7209, 0.45], ["Si", 0.5268, 0.0316, 0.4484], ["Ge", 0.7525, 0.229, 0.4547], ["Si", 0.5268, 0.5133, 0.4492], ["Ge", 0.7149, 0.7378, 0.4568], ["Si", 0.1133, 0.3762, 0.411], ["Ge", 0.3827, 0.1273, 0.4036], ["Si", 0.1187, 0.8684, 0.408], ["Ge", 0.3804, 0.6187, 0.4072], ["Si", 0.6348, 0.3722, 0.4091], ["Ge", 0.8805, 0.1243, 0.4027], ["Si", 0.6159, 0.8751, 0.4079], ["Ge", 0.8781, 0.6266, 0.4158], ["Si", 0.003, 0.2536, 0.3613], ["Ge", 0.2471, 0.9959, 0.3626], ["Si", 0.9969, 0.7462, 0.3637], ["Ge", 0.2439, 0.4956, 0.3635], ["Si", 0.5079, 0.2552, 0.3618], ["Ge", 0.7452, 0.9963, 0.3619], ["Si", 0.4989, 0.7496, 0.3621], ["Ge", 0.7533, 0.5036, 0.3645], ["Si", 0.1223, 0.125, 0.3173], ["Ge", 0.3778, 0.375, 0.3173], ["Si", 0.1223, 0.625, 0.3173], ["Ge", 0.3778, 0.875, 0.3173], ["Si", 0.6223, 0.125, 0.3173], ["Ge", 0.8778, 0.375, 0.3173], ["Si", 0.6223, 0.625, 0.3173], ["Ge", 0.8778, 0.875, 0.3173], ["Si", 0.0027, 0.0, 0.2719], ["Ge", 0.2472, 0.25, 0.2719], ["Si", 0.0027, 0.5, 0.2719], ["Ge", 0.2472, 0.75, 0.2719], ["Si", 0.5027, 0.0, 0.2719], ["Ge", 0.7472, 0.25, 0.2719], ["Si", 0.5027, 0.5, 0.2719], ["Ge", 0.7472, 0.75, 0.2719], ["Si", 0.1223, 0.375, 0.2266], ["Ge", 0.3778, 0.125, 0.2266], ["Si", 0.1223, 0.875, 0.2266], ["Ge", 0.3778, 0.625, 0.2266], ["Si", 0.6223, 0.375, 0.2266], ["Ge", 0.8778, 0.125, 0.2266], ["Si", 0.6223, 0.875, 0.2266], ["Ge", 0.8778, 0.625, 0.2266], ["Si", 0.0027, 0.25, 0.1813], ["Ge", 0.2472, 0.0, 0.1813], ["Si", 0.0027, 0.75, 0.1813], ["Ge", 0.2472, 0.5, 0.1813], ["Si", 0.5027, 0.25, 0.1813], ["Ge", 0.7472, 0.0, 0.1813], ["Si", 0.5027, 0.75, 0.1813], ["Ge", 0.7472, 0.5, 0.1813], ["Si", 0.1223, 0.125, 0.136], ["Ge", 0.3778, 0.375, 0.136], ["Si", 0.1223, 0.625, 0.136], ["Ge", 0.3778, 0.875, 0.136], ["Si", 0.6223, 0.125, 0.136], ["Ge", 0.8778, 0.375, 0.136], ["Si", 0.6223, 0.625, 0.136], ["Ge", 0.8778, 0.875, 0.136], ["Si", 0.0027, 0.0082, 0.088], ["Ge", 0.2359, 0.256, 0.0903], ["Si", 0.0078, 0.4996, 0.0905], ["Ge", 0.2494, 0.7484, 0.0883], ["Si", 0.5023, 0.9987, 0.0906], ["Ge", 0.7493, 0.2418, 0.0905], ["Si", 0.5001, 0.5012, 0.092], ["Ge", 0.7519, 0.746, 0.093], ["Si", 0.1047, 0.3695, 0.0397], ["Ge", 0.3752, 0.1337, 0.049], ["Si", 0.1277, 0.8808, 0.0429], ["Ge", 0.3861, 0.6229, 0.0422], ["Si", 0.6195, 0.3722, 0.0495], ["Ge", 0.8851, 0.1409, 0.0385], ["Si", 0.6226, 0.8624, 0.0483], ["Ge", 0.8927, 0.634, 0.0472], ["Si", 0.9584, 0.2993, 0.9787], ["Ge", 0.2669, 0.0082, 0.9979], ["Si", 0.9776, 0.7866, 0.9997], ["Ge", 0.2559, 0.4862, 0.0002], ["Si", 0.4704, 0.2814, 0.0056], ["Ge", 0.7581, 0.9797, 0.0065], ["Si", 0.5546, 0.7043, 0.0023], ["Ge", 0.7587, 0.4961, 0.0118], ["Ti", 0.893, 0.0972, 0.5329], ["O", 0.0964, 0.3096, 0.6839], ["Ti", 0.8783, 0.5559, 0.8612], ["O", 0.6434, 0.1135, 0.7399], ["Zr", 0.2752, 0.0951, 0.8376], ["O", 0.2804, 0.7746, 0.5012], ["O", 0.4691, 0.0367, 0.8062], ["O", 0.1265, 0.1087, 0.4625], ["O", 0.0512, 0.1053, 0.5569], ["Ti", 0.89, 0.8529, 0.8771], ["N", 0.3596, 0.3365, 0.638], ["O", 0.2058, 0.5343, 0.6467], ["O", 0.2077, 0.5494, 0.9493], ["O", 0.9629, 0.2422, 0.7624], ["O", 0.2949, 0.2498, 0.4996], ["O", 0.72, 0.9098, 0.6316], ["O", 0.3767, 0.1512, 0.8905], ["N", 0.5323, 0.9276, 0.5759], ["O", 0.8623, 0.8674, 0.9852], ["N", 0.4506, 0.9775, 0.7125], ["O", 0.9024, 0.6917, 0.6324], ["Ti", 0.0486, 0.0939, 0.9217], ["Ti", 0.5168, 0.6389, 0.691], ["Ti", 0.5025, 0.2753, 0.6164], ["O", 0.3986, 0.9821, 0.9624], ["Ti", 0.6698, 0.418, 0.6938], ["O", 0.2883, 0.3786, 0.8906], ["Ti", 0.6245, 0.5378, 0.605], ["O", 0.069, 0.7679, 0.8647], ["O", 0.5144, 0.217, 0.9599], ["O", 0.8492, 0.3999, 0.9762], ["O", 0.6591, 0.014, 0.9607], ["O", 0.4249, 0.7942, 0.7895], ["N", 0.0835, 0.4372, 0.765], ["O", 0.7651, 0.4317, 0.8579], ["O", 0.0453, 0.3669, 0.8527], ["O", 0.5782, 0.5262, 0.7348], ["O", 0.171, 0.6816, 0.7851], ["O", 0.2124, 0.0767, 0.6371], ["O", 0.9795, 0.463, 0.6081], ["O", 0.1417, 0.9552, 0.7111], ["O", 0.4968, 0.4317, 0.5781], ["O", 0.9822, 0.9507, 0.9117], ["O", 0.9835, 0.9762, 0.6365], ["O", 0.6712, 0.8997, 0.7842], ["Ti", 0.7637, 0.7494, 0.6565], ["Ti", 0.1246, 0.4338, 0.9011], ["N", 0.3572, 0.6728, 0.7129], ["O", 0.2955, 0.6829, 0.5929], ["Ti", 0.1479, 0.6905, 0.9128], ["N", 0.8379, 0.8271, 0.7028], ["O", 0.1253, 0.6095, 0.4713], ["Ti", 0.6552, 0.3102, 0.8477], ["O", 0.5163, 0.9393, 0.8859], ["O", 0.3425, 0.8696, 0.6491], ["Ti", 0.1201, 0.0057, 0.5931], ["Ti", 0.4339, 0.0374, 0.5475], ["O", 0.7122, 0.8069, 0.5098], ["Ti", 0.7979, 0.1633, 0.7369], ["O", 0.1244, 0.1275, 0.8696], ["O", 0.9262, 0.1836, 0.9462], ["Ti", 0.0304, 0.5989, 0.7602], ["O", 0.8206, 0.6969, 0.8788], ["Ti", 0.2748, 0.0065, 0.6846], ["O", 0.2763, 0.4461, 0.5548], ["O", 0.2304, 0.227, 0.7985], ["O", 0.7387, 0.4726, 0.568], ["O", 0.6671, 0.7045, 0.5952], ["Ti", 0.5081, 0.9216, 0.7667], ["Ti", 0.3888, 0.3524, 0.5298], ["O", 0.3962, 0.533, 0.8013], ["Ti", 0.5245, 0.0533, 0.9333], ["O", 0.7338, 0.1921, 0.8158], ["O", 0.9269, 0.88, 0.8185], ["Ti", 0.0171, 0.8563, 0.6894], ["O", 0.2736, 0.7976, 0.9149], ["O", 0.5923, 0.7849, 0.6846], ["Ti", 0.3796, 0.5229, 0.863], ["Ti", 0.024, 0.5798, 0.645], ["O", 0.5445, 0.3161, 0.7144], ["Ti", 0.2548, 0.8075, 0.5569], ["O", 0.3238, 0.167, 0.7075], ["O", 0.4556, 0.6596, 0.8777], ["O", 0.9621, 0.4614, 0.5062], ["O", 0.6155, 0.6144, 0.4697], ["N", 0.1136, 0.7381, 0.667], ["O", 0.0027, 0.7897, 0.7522], ["Ti", 0.2637, 0.3136, 0.6879], ["Zr", 0.5294, 0.9278, 0.6465], ["O", 0.5064, 0.7616, 0.9572], ["Ti", 0.8354, 0.8757, 0.7621], ["O", 0.0723, 0.3438, 0.9453], ["O", 0.9711, 0.5405, 0.7033], ["Ti", 0.3337, 0.6712, 0.7717], ["O", 0.8159, 0.1271, 0.6797], ["O", 0.0459, 0.7384, 0.9566], ["N", 0.5349, 0.1224, 0.6476], ["O", 0.6057, 0.175, 0.8831], ["O", 0.9238, 0.5961, 0.8034], ["O", 0.5102, 0.4034, 0.8838], ["Ti", 0.4719, 0.4143, 0.76], ["Ti", 0.09, 0.8267, 0.8097], ["Zr", 0.8815, 0.3777, 0.5577], ["O", 0.7955, 0.993, 0.5649], ["O", 0.541, 0.3327, 0.8037], ["O", 0.1655, 0.0835, 0.9625], ["O", 0.0073, 0.5557, 0.8992], ["N", 0.4656, 0.5884, 0.6383], ["O", 0.2032, 0.9392, 0.8132], ["Ti", 0.274, 0.7051, 0.6566], ["O", 0.6962, 0.5747, 0.6653], ["Ti", 0.5034, 0.1428, 0.7063], ["O", 0.6383, 0.3687, 0.6381], ["Ti", 0.6857, 0.856, 0.5651], ["O", 0.4503, 0.9922, 0.4916], ["Ti", 0.3368, 0.4951, 0.6077], ["Zr", 0.6459, 0.0416, 0.839], ["Ti", 0.4175, 0.2974, 0.9134], ["O", 0.6323, 0.1204, 0.4659], ["O", 0.3267, 0.4035, 0.7312], ["O", 0.3719, 0.3706, 0.9783], ["O", 0.8657, 0.1982, 0.5943], ["Ti", 0.8404, 0.0599, 0.6261], ["O", 0.4622, 0.2041, 0.5611], ["O", 0.2862, 0.9772, 0.5635], ["O", 0.4602, 0.438, 0.4875], ["Ti", 0.0812, 0.2988, 0.8015], ["O", 0.7608, 0.9479, 0.8727], ["O", 0.227, 0.5804, 0.8689], ["O", 0.9321, 0.9913, 0.4885], ["Ti", 0.4357, 0.8012, 0.9076], ["O", 0.1055, 0.847, 0.5727], ["O", 0.6524, 0.6031, 0.987], ["N", 0.8276, 0.2381, 0.5087], ["O", 0.8748, 0.0267, 0.7551], ["Ti", 0.9857, 0.3679, 0.7201], ["O", 0.8025, 0.3469, 0.7169]]}, "definitions": "The barrier for holes is the channel's valence edge less the insulator's, and that for electrons is the insulator's conduction edge less the channel's. By our own rule, the glass's valence edge passes over one filled level for every 20 anions, which in oxides usually puts it 0.2 to 0.7 eV under the highest, and with nitrogen can put it further. Its conduction edge passes over up to as many empty levels that are spread over fewer than ten atoms.", "run_times": ["r²SCAN and HSE06 on the channel's crystal in our DFT code (8 atoms): 40 s on 16 vCPUs (AMD EPYC).", "melt, quench and vibrations of the glass with PET-MAD, 6 runs (105 atoms): 2,670 to 7,384 s each on 4 vCPUs (AMD EPYC).", "r²SCAN relaxation of the glass in our DFT code, 6 runs (105 atoms): 166 to 829 s each on 16 vCPUs (AMD EPYC, Intel Xeon).", "levels of the glass in our DFT code, once with HSE06 and twice with dielectric-dependent PBE0, 6 runs (105 atoms): 437 to 533 s each on 16 vCPUs (AMD EPYC, Intel Xeon).", "melt and quench of the insulator on the channel with PET-MAD, 10 runs (225 atoms): 914 to 1,251 s each on 16 vCPUs (AMD EPYC, Intel Xeon).", "r²SCAN relaxation of the stack in our DFT code, 10 runs (225 atoms): 225 to 494 s each on 16 vCPUs (AMD EPYC, Intel Xeon)."]}